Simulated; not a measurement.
{"formula": "Ti3Sn7O20", "space_group": "Cmmm", "property": "electronic permittivity and Born charges", "method": {"name": "HSE06 perturbation theory, with the ions held, on the structure from r²SCAN", "program": "dft", "known_error": "In our tests of HSE06 on 19 crystals without moments, the electronic permittivity was typically 2% from the measured one, and at worst 35% too low."}, "notes": ["The indices and the reflectance, at normal incidence, hold well below the gap and above the vibrations, and the polarisability is by Clausius and Mossotti's relation. A single permittivity is a mean over directions, and the single index and the reflectance follow from the mean electronic permittivity. The principal indices are listed lowest first, and the birefringence is their spread.", "Tensors have x along a and y in the plane of a and b, and a Born tensor is that of the atom at its site's listed position, with a row for each direction of the field. An element's sites are numbered in the structure's order.", "The structure's stability wasn't tested in HSE06.", "The values leave out spin–orbit coupling.", "The remaining notes are on the crystal's structure and ground state.", "The gap in r²SCAN is typically 20 to 30% too narrow, by our tests."], "structure": {"cell": {"a": 6.657, "b": 6.662, "c": 15.678}, "sites": [["Ti", "2a", 0, 0, 0], ["Ti", "4l", 0, 0.5, 0.2995], ["Sn", "2c", 0.5, 0, 0.5], ["Sn", "4k", 0, 0, 0.1993], ["Sn", "4k", 0, 0, 0.3975], ["Sn", "4l", 0, 0.5, 0.0995], ["O", "4h", 0.1942, 0, 0.5], ["O", "4i", 0, 0.2972, 0], ["O", "8n", 0, 0.3088, 0.2032], ["O", "8n", 0, 0.3092, 0.3955], ["O", "8o", 0.1912, 0, 0.0959], ["O", "8o", 0.2029, 0, 0.2987]], "relaxed_in": "r²SCAN", "starting_structure": "a calculated one from the Materials Project"}, "values": {"electronic_permittivity": 4.43, "refractive_index": 2.1, "principal_refractive_indices": [2.051, 2.073, 2.186], "birefringence": 0.135, "reflectance_below_the_gap": 0.126, "electronic_polarisability_Å3_per_formula_unit": 44.3, "electronic_permittivity_tensor": [[4.3, 0, 0], [0, 4.21, 0], [0, 0, 4.78]], "born_charges_e": [{"site": "Ti1", "mean": 5.87, "tensor": [[4.91, 0, 0], [0, 6.27, 0], [0, 0, 6.44]]}, {"site": "Ti2", "mean": 5.84, "tensor": [[6.23, 0, 0], [0, 4.83, 0], [0, 0, 6.45]]}, {"site": "Sn1", "mean": 4.39, "tensor": [[4.48, 0, 0], [0, 3.24, 0], [0, 0, 5.46]]}, {"site": "Sn2", "mean": 4.51, "tensor": [[3.94, 0, 0], [0, 4.87, 0], [0, 0, 4.71]]}, {"site": "Sn3", "mean": 4.6, "tensor": [[4.23, 0, 0], [0, 4.95, 0], [0, 0, 4.63]]}, {"site": "Sn4", "mean": 4.51, "tensor": [[4.87, 0, 0], [0, 3.93, 0], [0, 0, 4.72]]}, {"site": "O1", "mean": -2.27, "tensor": [[-2.79, 0, 0], [0, -1.4, 0], [0, 0, -2.6]]}, {"site": "O2", "mean": -2.49, "tensor": [[-1.35, 0, 0], [0, -4.06, 0], [0, 0, -2.06]]}, {"site": "O3", "mean": -2.47, "tensor": [[-1.37, 0, 0], [0, -3.1, -0.62], [0, -0.63, -2.94]]}, {"site": "O4", "mean": -2.48, "tensor": [[-1.37, 0, 0], [0, -3.1, 0.53], [0, 0.62, -2.97]]}, {"site": "O5", "mean": -2.48, "tensor": [[-3.11, 0, -0.63], [0, -1.38, 0], [-0.64, 0, -2.94]]}, {"site": "O6", "mean": -2.49, "tensor": [[-4.05, 0, -0.04], [0, -1.36, 0], [-0.01, 0, -2.05]]}]}, "ground_state": {"method": "r²SCAN", "program": "dft", "energy_above_hull_meV_per_atom": 30, "magnetic_order": "none"}, "run_times": {"this_property": ["HSE06 single point (30 atoms, 16 k-points): 14 s on 16 vCPUs (AMD EPYC).", "HSE06 DFPT permittivity and Born charges with their ground state (30 atoms, 16 k-points): 7.8 min on 16 vCPUs (AMD EPYC).", "Together these used 2.1 vCPU-hours."]}}